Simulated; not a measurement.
{"formula": "Ni2ZrSn", "space_group": "Fm-3m", "property": "phonon-limited electrical resistivity", "method": {"name": "Harmonic phonons and their coupling to the electrons by linear response in PBEsol, with spin–orbit coupling, and then the Boltzmann equation, whose result our own script scales to the converged plasma energy", "program": "dft", "known_error": "In our tests on 16 heavy metals it gave 0.6 to 1.3 times the measured resistivities, and typically 0.85 times."}, "notes": ["The mesh of phonons stands for a supercell 13 Å wide. The electrons' smearing of 0.4 eV, with which the phonons were calculated, can hide a weak charge-density wave. For the sums over the Fermi surface, the phonons and their coupling were interpolated onto a much denser mesh.", "In our tests on 19 superconductors, which were without spin–orbit coupling, λ in PBEsol missed the value inferred from experiment by a factor of 1.4 on average.", "It's in PBEsol since we don't run r²SCAN's linear response with spin–orbit coupling.", "The remaining notes are on the crystal's structure and ground state.", "A real form can lie above another if it is made at high pressure or temperature. DFT can also misrank two forms, as r²SCAN puts rutile above anatase, and hcp Co above bcc."], "caution": "Some of these results are doubtful; see the notes after them.", "structure": {"cell": {"a": 6.264}, "sites": [["Ni", "8c", 0.25, 0.25, 0.25], ["Zr", "4a", 0, 0, 0], ["Sn", "4b", 0.5, 0.5, 0.5]], "relaxed_in": "r²SCAN", "starting_structure": "a measured one from the Crystallography Open Database"}, "values": {"resistivity_300K_microohm_cm": 57, "resistivity_rise_300K_percent_per_K": 0.34, "resistivity_77K_microohm_cm": 12, "resistivity_of_8nm_wire_along_best_of_three_axes_300K_microohm_cm": 71, "current_weighted_mean_free_path_300K_nm": 2.7, "drude_lifetime_300K_fs": 5.5, "electronic_thermal_conductivity_by_wiedemann_franz_300K_W_per_m_K": 13, "plasma_energy_eV": 3.9, "root_mean_square_fermi_speed_1e6_m_per_s": 0.42, "states_of_both_spins_at_fermi_level_per_eV_per_atom": 0.51, "electron_phonon_coupling_lambda": 0.73, "transport_electron_phonon_coupling": 0.78, "phonon_energy_below_which_half_of_the_transport_coupling_lies_meV": 7.6, "phonon_energy_below_which_half_of_the_resistivity_at_77K_lies_meV": 7.2}, "ground_state": {"method": "r²SCAN", "program": "dft", "energy_above_hull_meV_per_atom": 76, "magnetic_order": "none"}, "notes_on_the_results": {"notes": ["The values aren't for the structure given, but for the one to which it relaxes again in PBEsol without spin–orbit coupling, where its volume is 1.7% smaller.", "In μΩ cm, the resistivity is 1207 times the transport coupling, λ_tr, over the square of the plasma energy in eV, times 0.99 for how fully 300 K excites the phonons, and times 0.95 for the rest: the current favours the states that scatter least, and the bands change within kT of the Fermi level. The rise with temperature and the value at 77 K are by Ziman's formula, which at 77 K lay 10 to 80% above the full Boltzmann equation in our tests.", "The mean free path is so short that a real crystal's resistivity would begin to saturate, below the value given. The wire is a square one along an edge of the cubic cell, whose walls scatter every electron diffusely. Wires in other directions may differ: in our two tests on cubic metals, they gave up to 7% more in NiAl, and about twice as much in ReO₃.", "The mean free path isn't scaled to the converged plasma energy, and its convergence with the mesh for the Fermi surface wasn't checked. With an eighth of the points on the mesh for the Fermi surface, the resistivity comes out within 1%, and the wire's differs by under 1%. The full mesh's density of states is within 3% of the converged one. The phonons' own mesh wasn't refined. The phonons were calculated directly at none of the wavevectors that would double the primitive cell, so an instability there could be missed.", "The remaining notes are on the crystal's structure and ground state.", "Another structure of this formula, one from Alexandria in space group P6_3/mmc, lies 31 meV per atom below the crystal."]}, "run_times": {"this_property": ["PBEsol single point (4 atoms, 5×5×5 k-mesh): 2 s on 4 vCPUs (Intel Xeon).", "PBEsol relaxation, 2 runs (4 atoms): 8 s (9×9×9 k-mesh, 5 steps) and 13 s (15×15×15 k-mesh, 4 steps) on 4 vCPUs (Intel Xeon).", "PBEsol+SOC DFPT electron–phonon coupling with its ground state, Boltzmann resistivity and Eliashberg equations (4 atoms, 9×9×9 k-mesh, 3×3×3 q-mesh, 22×22×22 fine k- and q-mesh): 25 min on 60 vCPUs (Intel Xeon).", "Together these used 25 vCPU-hours."]}}